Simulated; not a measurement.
{"material": "amorphous SiO₂/largely crystalline HfO₂ with an oxide layer of C, at 3.6×10¹⁴ cations/cm²", "family": "thinner and thicker dipole layers between amorphous silica and largely crystalline hafnia", "design": {"dopant": "C", "codopant": null, "share": 50, "cations": 4}, "added_cations_1e14_per_cm2": {"C": 3.63}, "method": "Learned potentials made this structure. NEP89 quenched the two films, and PET-MAD relaxed them, and then, with every mass set to 25 u, melted the middle of the stack at 5000 K, held it at 3200 K for 4.5 ps, cooled it to 1400 K in 9 ps and then to 100 K, and relaxed it. r²SCAN at 500 eV (PAW, Γ point, dipole correction) then relaxed it for up to 12 steps, towards 0.12 eV/Å. Atoms tagged 0 stayed where the potentials put them, and those tagged 2 moved as one body. The undoped stacks' and crystalline oxides' values were calculated beforehand in the DFT code, with the same PAW files. A threshold shift is the vacuum step of a blank, which is the same stack with a layer of HfO₂, less this stack's. In trials with C alone, at eight cations a cell, no chain of bonds joined the silica to the hafnia in 12 of 16 cells. The shift of such a cell is that of two separate faces with the oxide between them, and not of a bonded gate stack. About half of the carbon was free CO₂. The blank's layer has as many cations as this one. What HSE06 adds to the blank is taken from a blank with eight. No cell was tested for whether bonds still join the silica to the hafnia.", "check_against_measurements": "At this dose the method failed its check. With La, Al and Y, mean shifts from the blank were 0.165 V off, where predicting no shift gives 0.166, though the three came out in the measured order. From the stack with no layer, which wasn't the check's zero, they were 0.05 V off. The measured values were interpolated or scaled from other doses, and the other elements and quantities are unchecked at this one. No measured shift was compared for C.", "limits": "There is no silicon channel, gate metal or fixed charge, and the layer was put at the interface by hand. The potentials have no explicit long-range electrostatics. PET-MAD's energies favour large dipoles more than r²SCAN's do, so it probably exaggerates differences between layers. The slab's free faces can set its gap. The melt's height is fixed by an assumed volume for each oxide, which the added thickness mostly repeats.", "note": "This is one small glass. Its step scatters from glass to glass by 0.6 to 1.2 V, depending on the layer, so only the mean of many is a prediction. A state's shares are as the DFT code divides it among the atoms, and another division would give other shares.", "zero_of_the_shifts": "The blank only adds HfO₂ to HfO₂, which should shift nothing, yet its vacuum step lies 0.21 ± 0.05 V from that of the stack with no layer, for an unknown cause. So the zero of these shifts is unsure by about that much, and those from the blank were mostly more negative than the measured ones.", "r2SCAN": {"vacuum_step_hafnia_less_silica_eV": -0.296, "slab_gap_eV": 4.098, "highest_filled_state_shares": {"O": 0.95, "Si": 0.0, "Hf": 0.05, "C": 0.0}, "lowest_empty_state_shares": {"O": 0.4, "Si": 0.01, "Hf": 0.43, "C": 0.16}, "threshold_shift_V": -0.976, "largest_force_left_eV_per_angstrom": 0.507, "dopants": {"C": {"effective_coordination_number": 2.25, "oxygen_bond_angstrom": 1.192, "share_of_its_oxygens_on_Si": 0.0, "share_of_its_oxygens_on_Hf": 0.33}}, "Si_O_Si_bridges": 48, "oxygens_on_one_Si": 1, "O_O_bonds": 0}, "structure_from_the_learned_potentials": {"cell_angstrom": [10.5, 10.5, 29.0], "elements": "O Si O O O Si Si Si Si O O Si O O O O Si O O O O O O Si O Si O O O O O Si O O O O Si O O Si O O Si O Si Si O O O Si Si Si Si O Si Si O Si O O O Si Si O O O O O O O O O O Hf O O O Hf Hf Hf O O O Hf O O O O Hf Hf Hf Hf O Hf Hf O O O O O Hf Hf O O O Hf Hf Hf O O O O O O O Hf O O O O O O O Hf O O Hf Hf Hf O O Hf O O O O Hf O O O O O O Hf C C C O O O O O O C O O", "tags": "100111011111110000011000110101110111101010111000010100011101000001110001222211122121211111112122112221212221222211121112211212122111221122112212111111111111", "positions_angstrom": [[4.856, 10.273, 12.133], [4.524, 10.298, 6.126], [1.972, 4.996, 6.672], [3.25, 10.486, 10.115], [2.184, 4.739, 11.359], [4.108, 2.809, 12.356], [3.104, 3.962, 7.243], [9.988, 6.556, 12.416], [5.815, 9.16, 11.444], [0.922, 8.625, 10.481], [8.49, 6.324, 13.032], [0.727, 9.133, 12.014], [3.053, 1.591, 12.306], [7.243, 2.844, 10.609], [4.598, 0.019, 7.764], [3.506, 0.895, 5.463], [0.924, 6.164, 7.138], [7.426, 4.479, 6.52], [9.435, 8.549, 8.836], [0.46, 5.406, 13.006], [7.402, 9.359, 11.7], [1.912, 10.171, 7.068], [0.801, 6.593, 8.707], [9.848, 1.529, 6.471], [0.209, 7.916, 12.951], [7.316, 5.338, 12.506], [3.828, 8.836, 5.902], [7.968, 1.228, 12.496], [4.62, 3.964, 6.576], [3.478, 3.888, 13.424], [4.39, 5.954, 10.712], [10.477, 7.593, 9.661], [3.237, 8.404, 8.421], [5.602, 2.353, 12.786], [5.792, 5.556, 13.041], [3.216, 6.45, 13.003], [3.315, 0.112, 11.738], [7.57, 10.186, 7.72], [7.691, 3.83, 13.002], [2.565, 8.672, 6.946], [10.016, 10.203, 12.128], [9.697, 3.078, 6.877], [7.103, 2.548, 12.199], [5.39, 7.84, 12.212], [4.644, 6.44, 12.244], [2.15, 1.126, 6.346], [9.974, 0.565, 7.784], [9.91, 5.659, 6.754], [6.497, 2.114, 7.107], [3.464, 4.67, 10.318], [7.138, 0.727, 6.536], [8.535, 0.023, 11.583], [8.919, 4.444, 7.225], [8.658, 4.427, 8.844], [4.135, 9.626, 9.049], [7.325, 4.236, 9.763], [5.45, 9.101, 9.86], [2.183, 5.137, 13.048], [6.092, 4.233, 8.722], [2.169, 9.702, 12.438], [2.488, 2.455, 7.242], [8.942, 10.105, 8.602], [6.124, 3.7, 7.178], [1.508, 7.546, 6.464], [8.492, 1.073, 5.691], [7.267, 5.402, 10.881], [8.695, 0.346, 10.016], [9.792, 6.668, 10.808], [3.309, 4.565, 8.708], [6.03, 0.002, 5.59], [0.724, 1.404, 5.614], [4.28, 3.362, 10.847], [3.652, 2.656, 21.719], [5.402, 3.773, 22.0], [0.155, 5.183, 21.518], [5.396, 5.144, 23.469], [9.001, 6.406, 19.204], [7.088, 10.168, 19.33], [7.534, 3.618, 16.301], [7.155, 1.19, 23.11], [7.153, 10.434, 21.528], [5.716, 0.958, 18.63], [1.901, 10.394, 23.482], [3.786, 10.211, 19.269], [7.15, 7.907, 21.711], [5.471, 6.594, 19.117], [1.93, 9.605, 19.877], [0.451, 1.483, 18.366], [3.621, 4.283, 15.75], [9.02, 7.94, 17.805], [7.002, 5.501, 19.392], [0.481, 5.519, 19.418], [3.64, 5.184, 21.518], [4.928, 2.803, 18.299], [8.906, 3.772, 22.003], [8.899, 5.147, 23.47], [0.018, 9.14, 17.802], [1.95, 6.657, 19.029], [8.908, 10.394, 23.48], [5.403, 10.395, 23.483], [5.4, 9.025, 22.01], [1.745, 2.906, 18.024], [3.649, 10.432, 21.526], [5.443, 9.243, 19.96], [0.155, 2.657, 21.721], [3.646, 6.435, 23.104], [1.903, 3.774, 22.007], [0.151, 10.345, 19.354], [0.154, 10.435, 21.522], [0.148, 7.909, 21.714], [5.406, 2.337, 23.529], [1.895, 7.587, 23.533], [8.784, 3.598, 19.699], [2.301, 2.867, 16.135], [5.806, 3.822, 19.734], [3.654, 1.188, 23.11], [0.997, 2.634, 9.606], [1.935, 5.094, 14.753], [8.188, 2.512, 17.836], [1.905, 2.337, 23.537], [5.4, 7.585, 23.532], [10.29, 2.794, 11.576], [3.277, 1.645, 18.698], [7.147, 6.438, 23.099], [7.263, 5.081, 17.465], [7.145, 5.183, 21.514], [3.757, 6.836, 18.124], [8.9, 9.025, 22.006], [0.154, 1.186, 23.11], [3.535, 4.217, 17.903], [4.033, 6.134, 16.319], [0.08, 5.334, 15.687], [7.156, 2.658, 21.716], [8.896, 7.587, 23.53], [5.474, 3.226, 16.296], [1.559, 3.891, 19.848], [1.898, 9.025, 22.007], [3.648, 7.908, 21.72], [3.715, 8.798, 17.929], [9.523, 6.872, 16.205], [1.899, 5.145, 23.48], [8.904, 2.338, 23.536], [8.916, 9.235, 19.877], [0.148, 6.439, 23.103], [8.532, 2.497, 19.085], [0.399, 2.727, 10.593], [1.818, 8.651, 15.739], [8.569, 1.36, 19.648], [1.977, 9.752, 15.44], [8.832, 10.002, 14.947], [7.616, 1.426, 15.359], [0.479, 4.645, 17.532], [9.143, 4.087, 15.321], [8.234, 0.458, 15.149], [7.424, 9.076, 17.712], [1.673, 7.53, 16.011]]}, "structure_after_r2SCAN": {"cell_angstrom": [10.5, 10.5, 29.0], "elements": "O Si O O O Si Si Si Si O O Si O O O O Si O O O O O O Si O Si O O O O O Si O O O O Si O O Si O O Si O Si Si O O O Si Si Si Si O Si Si O Si O O O Si Si O O O O O O O O O O Hf O O O Hf Hf Hf O O O Hf O O O O Hf Hf Hf Hf O Hf Hf O O O O O Hf Hf O O O Hf Hf Hf O O O O O O O Hf O O O O O O O Hf O O Hf Hf Hf O O Hf O O O O Hf O O O O O O Hf C C C O O O O O O C O O", "tags": "100111011111110000011000110101110111101010111000010100011101000001110001222211122121211111112122112221212221222211121112211212122111221122112212111111111111", "positions_angstrom": [[4.873, 10.173, 12.142], [4.524, 10.298, 6.126], [1.972, 4.996, 6.672], [3.257, 10.458, 10.132], [2.241, 4.725, 11.312], [4.164, 2.711, 12.241], [3.104, 3.962, 7.243], [10.056, 6.513, 12.439], [5.869, 9.134, 11.399], [0.94, 8.611, 10.472], [8.576, 6.231, 13.061], [0.757, 9.1, 12.012], [3.086, 1.523, 12.314], [7.268, 2.823, 10.582], [4.598, 0.019, 7.764], [3.506, 0.895, 5.463], [0.924, 6.164, 7.138], [7.426, 4.479, 6.52], [9.435, 8.549, 8.836], [0.587, 5.394, 13.01], [7.448, 9.375, 11.656], [1.912, 10.171, 7.068], [0.801, 6.593, 8.707], [9.848, 1.529, 6.471], [0.224, 7.898, 12.937], [7.372, 5.293, 12.54], [3.828, 8.836, 5.902], [8.067, 1.232, 12.477], [4.62, 3.964, 6.576], [3.664, 3.886, 13.238], [4.53, 5.809, 10.704], [10.478, 7.586, 9.671], [3.237, 8.404, 8.421], [5.645, 2.236, 12.674], [5.867, 5.545, 13.08], [3.3, 6.478, 12.892], [3.34, 0.042, 11.76], [7.57, 10.186, 7.72], [7.674, 3.766, 13.043], [2.565, 8.672, 6.946], [10.076, 10.202, 12.103], [9.697, 3.078, 6.877], [7.149, 2.504, 12.165], [5.539, 7.758, 12.094], [4.752, 6.391, 12.208], [2.15, 1.126, 6.346], [9.974, 0.565, 7.784], [9.91, 5.659, 6.754], [6.497, 2.114, 7.107], [3.524, 4.6, 10.296], [7.138, 0.727, 6.536], [8.597, 0.018, 11.564], [8.919, 4.444, 7.225], [8.658, 4.427, 8.844], [4.135, 9.626, 9.049], [7.33, 4.227, 9.764], [5.476, 9.116, 9.821], [2.325, 5.136, 12.984], [6.092, 4.233, 8.722], [2.201, 9.635, 12.459], [2.488, 2.455, 7.242], [8.942, 10.105, 8.602], [6.124, 3.7, 7.178], [1.508, 7.546, 6.464], [8.492, 1.073, 5.691], [7.32, 5.36, 10.913], [8.732, 0.367, 10.003], [9.835, 6.638, 10.825], [3.309, 4.565, 8.708], [6.03, 0.002, 5.59], [0.724, 1.404, 5.614], [4.259, 3.208, 10.709], [4.108, 2.288, 21.382], [5.858, 3.404, 21.663], [0.611, 4.814, 21.181], [5.851, 4.775, 23.132], [9.426, 6.072, 18.88], [7.512, 9.872, 19.003], [7.859, 3.196, 15.96], [7.611, 0.821, 22.772], [7.608, 10.064, 21.19], [6.099, 0.644, 18.345], [2.357, 10.025, 23.144], [4.236, 9.907, 18.954], [7.605, 7.538, 21.373], [5.98, 6.244, 18.742], [2.375, 9.283, 19.54], [0.838, 1.147, 18.052], [3.978, 4.059, 15.516], [9.43, 7.664, 17.526], [7.477, 5.119, 19.056], [0.911, 5.198, 19.114], [4.096, 4.815, 21.181], [5.302, 2.489, 17.991], [9.362, 3.403, 21.666], [9.355, 4.778, 23.133], [0.457, 8.811, 17.464], [2.369, 6.341, 18.702], [9.363, 10.025, 23.142], [5.858, 10.026, 23.146], [5.856, 8.656, 21.673], [2.115, 2.572, 17.718], [4.105, 10.064, 21.189], [5.897, 8.903, 19.623], [0.61, 2.288, 21.384], [4.102, 6.066, 22.766], [2.358, 3.405, 21.669], [0.589, 9.998, 19.024], [0.61, 10.066, 21.185], [0.604, 7.54, 21.376], [5.862, 1.968, 23.192], [2.35, 7.218, 23.196], [9.166, 3.26, 19.348], [2.612, 2.668, 15.808], [6.218, 3.473, 19.414], [4.109, 0.819, 22.772], [0.924, 2.709, 9.578], [2.194, 4.997, 14.656], [8.493, 2.12, 17.538], [2.361, 1.968, 23.2], [5.856, 7.216, 23.194], [10.097, 3.153, 11.426], [3.668, 1.329, 18.353], [7.603, 6.068, 22.762], [7.695, 4.67, 17.112], [7.601, 4.814, 21.177], [4.206, 6.541, 17.846], [9.356, 8.656, 21.669], [0.61, 0.817, 22.773], [3.92, 3.934, 17.615], [4.417, 5.912, 16.027], [0.332, 4.936, 15.466], [7.612, 2.289, 21.379], [9.352, 7.218, 23.193], [5.782, 2.933, 15.979], [1.998, 3.556, 19.527], [2.354, 8.656, 21.67], [4.104, 7.539, 21.382], [4.177, 8.49, 17.625], [9.918, 6.547, 15.947], [2.355, 4.776, 23.143], [9.359, 1.969, 23.199], [9.348, 8.871, 19.527], [0.604, 6.07, 22.766], [8.915, 2.144, 18.761], [0.266, 2.943, 10.502], [2.368, 8.939, 15.525], [9.013, 1.02, 19.345], [2.541, 10.09, 15.561], [8.726, 9.42, 14.64], [7.647, 0.863, 15.299], [0.799, 4.274, 17.294], [9.486, 3.613, 15.012], [8.196, -0.122, 14.992], [7.877, 8.854, 17.35], [2.203, 7.79, 15.435]]}, "run_times": ["melt and quench of 2 cells with the learned potential PET-MAD, 64 runs (156 atoms): 2,138 to 4,787 s each on 4 vCPUs (AMD EPYC, Intel Xeon).", "r²SCAN relaxation, 121 runs (156 atoms): 128 to 679 s each on 16 vCPUs (AMD EPYC, Intel Xeon).", "HSE06 single point, 3 runs (156 atoms): 426 to 552 s each on 16 vCPUs (AMD EPYC)."]}